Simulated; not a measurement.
{"material": "amorphous Zn₆₆In₂₉Si₅ oxide", "family": "amorphous oxide semiconductors", "design": {"base": "Zn", "second": "Si", "second_percent": 5, "third": "In", "third_percent": 29, "fourth": null, "fourth_percent": 0}, "nominal_atomic_percent": {"In": 13.21, "O": 54.44, "Si": 2.28, "Zn": 30.07}, "method": "One cell of this glass, which learned potentials quenched from the melt and DFT then relaxed. One cell's values scatter about the glass's. Springs kept the hot anions from pairing. So fast a quench leaves more disorder than a real glass has, and the composition may really crystallise or unmix. VASP then calculated the cells in r²SCAN+rVV10 at one k-point, without spin. A cell counts as relaxed if no force is over 0.15 eV/Å. A learned potential proposes how the ions follow a strain or a field, and directions in which it slides are pinned. That can leave one cell's modulus a fifth too high. The moduli are Voigt's averages, an upper bound. Neighbours are counted within 1.32 times the cation's usual distance to its three nearest anions, and their means are over the cations. The mean bond length averages each kind of bond's median. The formation energy is from the elements' crystals and molecules, whose runs had their own cutoff and k-meshes, with no correction. The electrons' responses are plain r²SCAN's. ε∞ is from our DFT code, by perturbation theory on a 3×3×3 mesh, with the cells as VASP had relaxed them. The ions' part of κ is VASP's, with Born charges from a finite field at one k-point. The spectrum is VASP's, of independent electrons on a 3×3×3 mesh, with the empty bands raised by HSE06's shift. Tauc's line is fitted where α is 30,000 to 200,000 per cm, and no gap is given where it ends well below the cells' lowest transitions. The index is at 633 nm, from our DFT code's ε∞, with that spectrum's dispersion.", "check_against_measurements": {"summary": "Against measurements on dense films and bulk glasses of oxides and oxynitrides, this method's mean error, and its root-mean-square error in a change, were: density 1% low and 5% (45 cases); Young's modulus 18% low and 21% (29 cases); index 1% high and 3% (34 cases); dielectric constant κ 3% low and 37% (76 cases); Tauc gap 13% low and 23% (31 cases, and 1 with no value). Over amorphous materials of all sorts, they were 1% high and 2% for 50 bond lengths, and 1% high and 13% for 53 coordination numbers. No formation energy or thermal conductivity was compared. Those cases had ε∞ from VASP's finite field at one k-point, so the index and κ with our DFT code's ε∞ haven't been compared with measurements.", "properties": {"density": {"bar": "met", "least_change_taken_as_resolved": "12%"}, "Young's modulus": {"bar": "missed, with an error in a change of 21% (23% among films), against a bar of 11% and 64% for predicting no change", "least_change_taken_as_resolved": "26%"}, "refractive index": {"bar": "missed, with an error in a change of 4.1% among films, against a bar of 3.5% and 19% for predicting no change", "least_change_taken_as_resolved": "7%"}, "dielectric constant κ": {"bar": "missed, with an error in a change of 37% (45% among films), against a bar of 15% and 90% for predicting no change", "least_change_taken_as_resolved": "57%"}, "mean bond length": {"bar": "missed, with an error in a change of 2.7% among films, against a bar of 2% and 22% for predicting no change", "least_change_taken_as_resolved": "4%"}, "mean coordination number": {"bar": "missed, with an error in a change of 13% (15% among films), against a bar of 10% and 69% for predicting no change", "least_change_taken_as_resolved": "17%"}}}, "atoms_in_the_cell": {"In": 14, "O": 56, "Si": 2, "Zn": 31}, "density_g_per_cm3": 5.783, "youngs_modulus_gpa": 98.19, "mean_coordination": 4.574, "mean_bond_length_angstrom": 2.032, "formation_energy_ev_per_atom": -1.67, "static_dielectric_constant": 13.856, "refractive_index": 2.125, "bulk_modulus_gpa": 96.106, "shear_modulus_gpa": 36.921, "electronic_dielectric_constant": 4.22, "hse06_gap_between_levels_at_gamma_ev": 2.338, "failures": [], "structure_from_the_learned_potential": {"cubic_cell_side_angstrom": 10.984, "positions_angstrom": {"In": [[1.257, 4.205, 6.057], [10.212, 2.108, 4.676], [4.366, 1.602, 6.299], [2.837, 3.033, 3.792], [6.017, 7.261, 5.578], [9.805, 10.885, 1.231], [5.518, 10.144, 3.761], [5.212, 8.815, 8.531], [10.649, 6.527, 8.324], [0.352, 7.848, 1.31], [7.446, 10.897, 10.167], [8.799, 7.837, 3.074], [5.181, 6.601, 0.049], [4.293, 1.416, 9.408]], "O": [[9.623, 8.324, 5.004], [0.723, 10.597, 8.154], [4.648, 5.992, 6.546], [3.293, 10.781, 10.491], [3.632, 5.133, 10.555], [2.42, 2.287, 5.805], [0.573, 6.694, 3.312], [1.139, 7.413, 6.797], [7.699, 6.349, 6.491], [2.38, 1.383, 2.687], [0.969, 7.649, 9.625], [9.325, 9.942, 10.369], [4.313, 2.656, 0.242], [5.077, 0.113, 7.817], [9.298, 7.451, 1.026], [2.714, 5.059, 4.658], [8.114, 0.48, 8.118], [10.2, 1.57, 2.594], [5.056, 2.919, 7.889], [7.924, 0.862, 1.034], [4.922, 2.9, 4.687], [10.885, 2.637, 6.792], [3.94, 8.266, 10.502], [5.949, 5.771, 4.055], [0.205, 0.934, 0.085], [5.613, 6.342, 9.006], [3.893, 0.007, 4.982], [1.26, 6.006, 0.905], [0.014, 4.503, 9.183], [9.581, 8.429, 8.109], [6.686, 0.477, 4.904], [4.453, 9.811, 1.84], [8.771, 6.271, 9.551], [8.422, 3.134, 4.923], [2.037, 9.114, 1.216], [2.499, 4.835, 7.777], [6.881, 8.532, 3.347], [10.443, 5.42, 6.386], [6.683, 8.971, 9.976], [6.615, 8.882, 6.814], [6.308, 1.623, 10.027], [9.619, 4.29, 1.258], [0.524, 3.66, 4.021], [8.785, 5.763, 3.609], [1.867, 9.211, 4.344], [3.412, 8.569, 7.539], [2.349, 1.764, 8.651], [0.336, 0.399, 5.168], [3.854, 6.99, 1.988], [6.737, 6.016, 1.223], [4.526, 8.357, 4.504], [3.344, 4.228, 2.122], [6.958, 3.06, 2.384], [1.767, 3.32, 0.157], [10.32, 9.375, 2.544], [7.952, 3.883, 8.061]], "Si": [[3.477, 9.536, 0.545], [3.267, 3.846, 0.565]], "Zn": [[6.86, 10.834, 6.745], [8.54, 5.737, 0.434], [0.165, 7.011, 5.186], [1.497, 8.84, 8.158], [2.879, 6.637, 6.868], [3.025, 8.501, 2.981], [7.342, 5.704, 8.337], [4.63, 4.779, 5.033], [2.083, 0.209, 4.128], [1.004, 1.85, 1.513], [7.184, 4.903, 2.861], [8.66, 4.973, 5.516], [1.472, 0.401, 9.824], [1.701, 3.523, 8.986], [10.494, 4.993, 3.009], [2.371, 6.676, 10.411], [6.785, 2.333, 4.276], [3.284, 9.267, 5.76], [5.574, 7.202, 2.772], [8.583, 8.162, 9.994], [4.529, 4.805, 8.165], [9.805, 10.367, 8.443], [6.985, 2.33, 8.308], [8.515, 8.164, 6.591], [6.145, 2.306, 0.855], [8.773, 2.574, 1.759], [9.758, 3.582, 7.962], [1.158, 1.124, 6.941], [0.175, 4.575, 0.135], [2.368, 5.866, 2.77], [10.902, 9.665, 4.427]]}}, "structure_relaxed_by_dft": {"cubic_cell_side_angstrom": 10.961, "positions_angstrom": {"In": [[1.258, 4.203, 6.051], [10.197, 2.098, 4.674], [4.346, 1.606, 6.293], [2.829, 3.028, 3.781], [6.014, 7.25, 5.553], [9.784, 10.864, 1.237], [5.513, 10.126, 3.741], [5.206, 8.768, 8.513], [10.624, 6.514, 8.316], [0.353, 7.84, 1.265], [7.431, 10.861, 10.152], [8.791, 7.823, 3.062], [5.17, 6.597, 0.052], [4.289, 1.412, 9.384]], "O": [[9.598, 8.309, 4.994], [0.724, 10.585, 8.141], [4.645, 5.998, 6.535], [3.283, 10.771, 10.463], [3.636, 5.118, 10.525], [2.414, 2.302, 5.79], [0.561, 6.688, 3.298], [1.119, 7.395, 6.8], [7.687, 6.339, 6.475], [2.383, 1.379, 2.67], [0.944, 7.644, 9.641], [9.31, 9.92, 10.357], [4.31, 2.642, 0.24], [5.06, 0.11, 7.79], [9.276, 7.43, 1.015], [2.702, 5.066, 4.654], [8.102, 0.478, 8.096], [10.18, 1.556, 2.601], [5.049, 2.914, 7.87], [7.877, 0.833, 1.063], [4.911, 2.888, 4.678], [10.863, 2.628, 6.772], [3.921, 8.253, 10.479], [5.94, 5.752, 4.051], [0.174, 0.962, 0.075], [5.598, 6.36, 8.986], [3.893, 0.014, 4.969], [1.26, 5.989, 0.902], [0.016, 4.503, 9.156], [9.564, 8.411, 8.106], [6.701, 0.464, 4.871], [4.47, 9.806, 1.823], [8.758, 6.242, 9.53], [8.412, 3.127, 4.904], [2.031, 9.117, 1.228], [2.494, 4.836, 7.76], [6.874, 8.509, 3.357], [10.418, 5.397, 6.38], [6.666, 8.939, 9.966], [6.599, 8.86, 6.803], [6.301, 1.606, 10.003], [9.598, 4.264, 1.256], [0.533, 3.645, 4.005], [8.768, 5.756, 3.6], [1.859, 9.18, 4.352], [3.394, 8.557, 7.538], [2.354, 1.763, 8.623], [0.346, 0.395, 5.158], [3.852, 6.973, 1.971], [6.721, 5.997, 1.222], [4.512, 8.346, 4.497], [3.341, 4.22, 2.121], [6.936, 3.044, 2.379], [1.764, 3.312, 0.152], [10.308, 9.35, 2.534], [7.922, 3.878, 8.034]], "Si": [[3.472, 9.527, 0.543], [3.267, 3.835, 0.562]], "Zn": [[6.842, 10.812, 6.72], [8.519, 5.708, 0.431], [0.166, 6.997, 5.173], [1.481, 8.827, 8.151], [2.872, 6.635, 6.859], [3.017, 8.471, 2.986], [7.319, 5.698, 8.316], [4.62, 4.768, 5.037], [2.086, 0.189, 4.096], [0.994, 1.858, 1.512], [7.17, 4.881, 2.86], [8.635, 4.965, 5.497], [1.459, 0.42, 9.81], [1.706, 3.522, 8.973], [10.475, 4.976, 3.004], [2.37, 6.656, 10.38], [6.77, 2.326, 4.269], [3.276, 9.259, 5.763], [5.567, 7.183, 2.765], [8.572, 8.135, 9.983], [4.524, 4.798, 8.143], [9.787, 10.35, 8.425], [6.984, 2.311, 8.289], [8.504, 8.152, 6.584], [6.135, 2.265, 0.861], [8.75, 2.555, 1.759], [9.734, 3.603, 7.914], [1.165, 1.118, 6.927], [0.168, 4.565, 0.126], [2.353, 5.857, 2.765], [10.87, 9.649, 4.423]]}}, "run_times": ["melt and quench on the learned potential PET-MAD-S 1.6, 6 runs (97 to 103 atoms): 3,738 to 7,495 s each on 4 vCPUs (Intel Xeon).", "r²SCAN response to a field in our DFT code, 4 runs (97 to 103 atoms): 25 to 31 s each on one H100."]}